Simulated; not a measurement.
{"film": "amorphous InGaZnO₄ (cooled at 3 K/ps)", "defect": "one H in an oxygen vacancy", "series": "Single H atoms in oxygen vacancies in amorphous InGaZnO₄ (cooled at 3 K/ps), from site to site", "method": "Plane-wave PAW DFT in our DFT code, at the one k-point (¼, ¼, ¼) and at the film's own fixed lattice. r²SCAN found the structures, with the middle of a smooth cutoff at 330 eV in the searches and then at 540 eV. HSE06, DD-PBE0 and HISS are single points at those structures, at 510 eV. DD-PBE0 has 1/ε∞ = 0.275 of exact exchange, by the film's calculated ε∞, and HISS is a double range-separated hybrid. An even number of electrons was relaxed without spin, and then tested for a lower magnetic state in r²SCAN, but in the hybrids only at saddles with a narrow gap. \"HSE06, relaxed\" is no single point, but has each structure converged again in HSE06. At each charge DFT relaxed starting structures about the site, and for a full shell that stayed there a learned potential proposed more. The lowest form at the site was taken, which needn't be the lowest in the cell. Where hops were searched, it then settled, step by step, into any lower minimum that it reaches with its electrons kept, either over less than 0.2 eV or, if that minimum is no hop away, by a way no higher than its lowest hop. Values are for the settled form unless they say otherwise. Only forms with the H on metal were searched, and a hydroxyl beside trapped electrons may lie lower. Further electrons count as the defect's if a metal within 4.2 Å of the H has a good share of them, so their trap may be a new bond beside it. Some starts at −1 moved metals or an O by 1 to 3 Å to make room for one, and how fast such a form arises is unknown. The learned potential followed up only the first round of those starts, and only where that gave a new or lower form. A formation energy has the Fermi level at the conduction edge, counts O from ½O₂ and H from ½H₂ at rest, and has Kumagai and Oba's correction for a charge's images. A level (q/q′) is the Fermi level at which those charges tie. Levels are counted from the same method's conduction edge in the perfect cell, with its atoms at rest, so a negative one is in the gap and a positive one in the band. That edge is at Γ, from a 2×2×2 mesh. Electrons that spread over more than a quarter of the atoms are the band's, and give no value. Atoms' shares and charges, lengths and harmonic wavenumbers are r²SCAN's. A free energy adds the ideal gas and three modes for each atom that comes or goes, and no other change in the film's vibrations or edges. To see whether the glass itself had relaxed, each full shell's form was undone, with any missing O put back in the best of up to 25 holes. A form one hop away wasn't, and may include such a gain. It's the end of one of the lowest few hops, and others may end lower. In, Ga and Zn count as bonded to O within 2.65, 2.35 and 2.5 Å, and to H within 2.45, 2.2 and 2.25. A bond to O is broken or made if it passes that by 0.15 Å on both sides. Coordinates are in Å from the O, the vacant site, the H or the middle of two H.", "film's_making": "The film is modelled by 8 cubic, periodic and stoichiometric cells of 168 atoms, with no surface and no hydrogen of their own. A learned potential cooled each from a melt, at 3 K/ps from 1,900 to 700 K, at no pressure. r²SCAN relaxed the cells to zero pressure, though a cube keeps a shear stress of about 1 GPa, and aged them: it put a vacancy (neutral, and +2) or a proton at each O, or a hydride beside each metal atom, relaxed, undid that and relaxed again, and kept any form that was over 0.04 eV lower with no O–O or metal–metal bond. A wider search can still find lower ones. A sputtered or ALD film isn't made so, and its structure may differ.", "known_errors": "At 34 sites r²SCAN's search was repeated with twice the effort and another seed. Of their 60 forms, 49 kept their energy within 0.05 eV. Seven came out lower, by up to 0.4 eV (about 30% of r²SCAN's gap), and four higher, by up to 0.75. Forms in five compositions were relaxed again in cells eight times as large, in r²SCAN at the lower cutoff and with no new search. Some bare vacancies then gave their electrons to the band, and fell by 0.4 to 1.5 eV (30% of r²SCAN's gap or more), so the small cell can hold forms that a film wouldn't. They were all three neutral ones whose filled level lay within 0.3 eV of the conduction edge, three of 13 from there to 0.7, and seven of nine at +1 within 0.6, but none of 13 deeper forms. With electrons kept at the defect, 39 levels moved by 0.05 eV (root mean square; 4% of that gap), and 81 formation energies by 0.06, but 20 others, in which more than five atoms move over 0.5 Å, by 0.18 (15%). At the same structures, 16 r²SCAN levels differed in VASP by 0.04 eV, and 40 formation energies by 0.07 (root mean squares; 3 and 5% of the gap). From each method's conduction edge, 29 levels lay on average 0.57 eV higher in r²SCAN than in the RPA with G₀W₀'s edge, and 0.40 higher in HSE06 (19 and 14% of G₀W₀'s gap). DD-PBE0's and HISS's differed from the RPA's by 2 and 5% of it (root mean squares), though their gaps are 17% wider. Those tests were made before starts that rearrange the film were added at −1. With about twice the starts, that form's energy then stayed within 0.05 eV at 11 of 16 sites, fell at two, by up to 0.7 eV (about half of r²SCAN's gap), and rose at three, by up to 0.5. In cells eight times as large, 20 forms with two electrons trapped beside one H were relaxed again too. Five of the nine whose filled level lay over r²SCAN's conduction edge or within 0.3 eV of it gave them to the band, but none of 11 deeper ones. With their electrons kept, their levels moved by 0.05 eV (root mean square; 3% of r²SCAN's gap). ", "lab_check": "We found no measured thermodynamic level or formation energy of this defect in an amorphous film, so those and their trends with composition are unchecked. In crystalline ZnO, r²SCAN makes H on an O site a shallow donor, as is observed. Five of hydrogen's harmonic wavenumbers in crystalline ZnO and In₂O₃ were 5.3% from measured ones in r²SCAN (root mean square, with the stretches' anharmonicity taken out), which just misses our bar of 5%. This defect's two were 8% low and 5% high. HSE06's gap of amorphous InGaZnO₄ is 21% under measured ones, and DD-PBE0's and HISS's are 8 to 9% over.", "cell": {"atoms": "In24 Ga24 Zn24 O96", "side_Å": 12.9, "film's_density_g/cm³": 5.88}, "site": "cell 7, site 114 (In3Zn), an O that was chosen at random, apart from its cell's others", "that_O_in_the_perfect_film": {"its_metals_(and_how_many_O_each_has)": "Zn at 1.98 Å (4 O), In at 2.15 Å (7 O), In at 2.17 Å (6 O), In at 2.19 Å (5 O)", "Bader_charge_e": -1.29, "electron's_potential_energy_over_the_mean_at_O_eV": 0.35, "atoms_within_3.5_Å_xyz": "O 0.00 0.00 0.00; Zn -0.62 -1.87 0.20; In 1.83 -0.41 -1.05; In -0.60 0.74 1.95; In -0.85 1.60 -1.23; O -1.88 1.76 0.64; O 0.72 0.74 -2.47; O 1.33 -2.32 0.23; O -1.40 -1.38 2.06; O 2.51 1.63 -0.26; O 1.30 -0.29 2.74; O 0.91 2.25 1.87; Ga 2.39 1.08 1.60; O -3.10 -0.69 -0.46; O 3.18 -0.58 1.00; Ga 2.08 -1.90 1.91"}, "cell's_gap_eV": {"r²SCAN": 1.55, "HSE06": 2.64, "DD-PBE0": 3.58, "HISS": 3.56, "HSE06, relaxed": 2.7}, "calculated_static_permittivity_in_the_correction": 12.8, "charges": [{"charge": "+1", "starting_structures": "28", "hydrogen_is": "H on metal", "hydrogen": [{"nearest_O_Å": 2.567, "its_metals": "In at 1.95 Å (5 O), In at 2.02 Å (6 O)", "Bader_charge_e": -0.5}], "from_the_chosen_site_Å": 0.37, "film's_change": {"furthest_move": "Zn by 0.74 Å", "move_over_0.5_Å": "1 Zn", "bonds_made": "1 Zn–O"}, "atoms_within_3.5_Å_xyz": "H 0.00 0.00 0.00; In -0.81 0.63 1.66; In 1.53 -0.49 -1.23; O 1.02 -2.35 0.00; O 0.24 0.55 -2.56; O -2.05 1.63 0.30; In -1.27 1.78 -1.65; Ga 2.14 1.05 1.36; O 1.06 -0.34 2.52; Zn -0.91 -2.60 0.28; O 2.24 1.57 -0.52; O 0.66 2.21 1.63; O -1.63 -1.50 1.79; O 2.91 -0.63 0.75; Ga 1.84 -1.94 1.69; O -3.33 -0.73 -0.74", "H's_wavenumbers_cm⁻¹": [1343, 799, 695], "formation_energy_eV": {"r²SCAN": 3.02, "HSE06": 3.06, "DD-PBE0": 3.49, "HISS": 3.74, "HSE06, relaxed": 3.1}, "of_which_the_images'_correction_in_r²SCAN_eV": 0.11, "to_add_for_a_free_energy_eV": {"for its H, against 0.05 bar of H₂": {"100 °C": 0.29, "250 °C": 0.41}, "note": "Those two gases can't be in equilibrium together. In H₂, water sets a far lower potential for O, which wasn't calculated."}}, {"charge": "0", "starting_structures": "9, of which 6 gave electrons to the conduction band and 1 trapped their charge elsewhere in the film", "hydrogen_is": "H on metal", "hydrogen": [{"nearest_O_Å": 2.59, "its_metals": "In at 1.92 Å (5 O), In at 2.04 Å (6 O)", "Bader_charge_e": -0.49}], "trapped_electrons": {"of_the_highest_filled_level": "Ga with 3 O has 24% (and gains 0.45 e), Zn with 3 O has 20% (and gains 0.25 e)", "closest_of_those_metals": "Ga–Zn at 3.13 Å, against 3.02 in the perfect film"}, "from_the_chosen_site_Å": 0.41, "film's_change": {"furthest_move": "O by 2.68 Å", "move_over_0.5_Å": "4 O, 3 Zn and 2 Ga", "bonds_broken": "1 In–O, 3 Ga–O and 3 Zn–O", "bonds_made": "1 In–O, 3 Ga–O and 2 Zn–O"}, "trapped_electrons'_Kohn–Sham_level_eV": {"r²SCAN": -0.89, "HSE06": -1.5, "DD-PBE0": -2.37, "HISS": -2.12, "HSE06, relaxed": -1.47}, "formation_energy_eV": {"r²SCAN": 6.07, "HSE06": 6.08, "DD-PBE0": 6.16, "HISS": 6.61, "HSE06, relaxed": 6.09}}, {"charge": "−1", "starting_structures": "110, of which 87 gave electrons to the conduction band, 5 trapped their charge elsewhere in the film and 1 went to another place or bonding", "hydrogen_is": "H on metal", "hydrogen": [{"nearest_O_Å": 2.601, "its_metals": "In at 1.92 Å (5 O), In at 2.00 Å (6 O)", "Bader_charge_e": -0.49}], "trapped_electrons": {"of_the_highest_filled_level": "Zn with 3 O has 21% (and gains 0.52 e), Ga with 3 O has 20% (and gains 0.65 e)", "closest_of_those_metals": "Zn–Ga at 2.57 Å, against 3.02 in the perfect film"}, "from_the_chosen_site_Å": 0.41, "film's_change": {"furthest_move": "O by 2.75 Å", "move_over_0.5_Å": "3 O, 3 Zn and 2 Ga", "bonds_broken": "1 In–O, 3 Ga–O and 3 Zn–O", "bonds_made": "1 In–O, 3 Ga–O and 2 Zn–O"}, "atoms_within_3.5_Å_xyz": "H 0.00 0.00 0.00; In -0.89 0.55 1.61; In 1.50 -0.56 -1.21; O 0.20 0.47 -2.55; O 0.86 -2.47 0.00; Ga 2.06 0.95 1.40; O -2.04 1.72 0.30; In -1.29 1.75 -1.65; O 2.24 1.52 -0.45; O 0.99 -0.40 2.53; O 0.61 2.14 1.66; O -1.66 -1.57 1.74; O 2.80 -0.75 0.74; Zn -1.16 -2.85 -0.02; Ga 1.72 -2.02 1.70; O -3.28 -0.64 -0.69", "H's_wavenumbers_cm⁻¹": [1408, 781, 711], "trapped_electrons'_Kohn–Sham_level_eV": {"r²SCAN": -0.91, "HSE06": -1.55, "DD-PBE0": -2.41, "HISS": -2.12, "HSE06, relaxed": -1.55}, "formation_energy_eV": {"r²SCAN": 5.56, "HSE06": 5.33, "DD-PBE0": 5.01, "HISS": 5.54, "HSE06, relaxed": 5.29}, "of_which_the_images'_correction_in_r²SCAN_eV": 0.02, "to_add_for_a_free_energy_eV": {"note": "Those two gases can't be in equilibrium together. In H₂, water sets a far lower potential for O, which wasn't calculated."}}], "level_(+1/−1)_from_the_conduction_edge_eV": {"r²SCAN": 1.27, "HSE06": 1.14, "DD-PBE0": 0.76, "HISS": 0.9, "HSE06, relaxed": 1.1}, "stable_charge_at_the_conduction_edge,_before_any_hop": {"r²SCAN": "+1", "HSE06": "+1", "DD-PBE0": "+1", "HISS": "+1", "HSE06, relaxed": "+1"}, "those_methods_agree_on_it": true, "formation_energy_of_this_site's_vacancy_with_no_H,_before_any_settling_elsewhere,_by_charge_eV": {"+2": {"r²SCAN": 3.08, "HSE06": 3.32, "DD-PBE0": 4.18, "HISS": 4.46, "HSE06, relaxed": 3.39}, "0": {"r²SCAN": 4.15, "HSE06": 3.91, "DD-PBE0": 4.0, "HISS": 4.39, "HSE06, relaxed": 3.89}}, "energy_of_filling_it_from_H₂,_for_each_H,_with_electrons_at_the_conduction_edge_eV": {"from charge 0 to +1": {"r²SCAN": -1.13, "HSE06": -0.86, "DD-PBE0": -0.5, "HISS": -0.65, "HSE06, relaxed": -0.8}, "from charge +2 to +1": {"r²SCAN": -0.06, "HSE06": -0.26, "DD-PBE0": -0.69, "HISS": -0.72, "HSE06, relaxed": -0.29}}, "notes": ["At charge −1, a start whose charge was trapped further off, and so doesn't count as this defect's, lay 0.2 eV lower in the search.", "At charge −1, the film doesn't go back once the defect is undone, but in r²SCAN stays 1.55 eV over where it began."], "note_on_the_runs": "A run of rough relaxations has up to four, with the time of all and the steps of the longest.", "run_times": ["rough r²SCAN relaxations of a search, in our DFT code, 15 runs (168 atoms): 80 to 369 s each on 8 vCPUs (AMD EPYC, Intel Xeon).", "relaxations with a learned potential, and not DFT (168 atoms): 12 s on one shared H100.", "rough r²SCAN relaxations of a search, in our DFT code, 48 runs (168 atoms): 174 to 2,680 s each on 4 vCPUs (AMD EPYC, AMD EPYC 9755, Intel Xeon).", "r²SCAN relaxation and single point, in our DFT code, 5 runs (168 atoms): 175 to 509 s each on 8 vCPUs (AMD EPYC, AMD EPYC 9755).", "single points in HSE06, DD-PBE0, HISS, with the search for lower states, in our DFT code, 2 runs (168 atoms): 48 to 50 s each on one H200.", "HSE06 relaxation and single point, in our DFT code, 2 runs (168 atoms): 22 to 33 s each on one H200.", "r²SCAN force constants by finite differences, in our DFT code, 3 runs (168 atoms): 194 to 362 s each on 8 vCPUs (AMD EPYC, AMD EPYC 9755).", "single points in HSE06, DD-PBE0, HISS, with the search for lower states, in our DFT code, 2 runs (168 atoms): 40 to 155 s each on one H100.", "HSE06 relaxation and single point, in our DFT code, 2 runs (168 atoms): 27 to 65 s each on one H100.", "the molecule O₂ in each method, in our DFT code (2 atoms): 256 s on 8 vCPUs (AMD EPYC).", "the molecule H₂ in each method, in our DFT code (2 atoms): 149 s on 8 vCPUs (AMD EPYC).", "single points in r²SCAN, HSE06, DD-PBE0, HISS, with the search for lower states, in our DFT code (168 atoms): 124 s on one H200.", "single points in HSE06, with the search for lower states, in our DFT code (168 atoms): 36 s on one H200."]}